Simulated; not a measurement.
{"formula": "Na4Ga3Ge3O12Br", "space_group": "P-43n", "property": "lattice thermal conductivity", "of": {"temperature_K": 600}, "method": {"name": "the phonons' Boltzmann equation with three-phonon, four-phonon and isotope scattering, and wave-like tunnelling between branches, on forces from r²SCAN", "program": "The DFT code, phono3py 4.13 and FourPhonon 1.3, with our own scripts for the force constants", "known_error": "In our test of r²SCAN near 300 K on 7 crystals with such strongly damped phonons, it was typically a factor of 1.4 from the measured value, and mostly too low."}, "notes": ["The crystal is taken as perfectly ordered, and any mixing of its elements on one kind of site, as in a solid solution, would usually lower the conductivity, and greatly if their masses differ widely.", "The conductivity is a mean over directions, for the perfect lattice as it is at 0 K, whether or not that survives to this temperature.", "The force constants were fitted to the forces in 32 randomly displaced supercells, with Born charges found by perturbation theory with r²SCAN.", "The strongest bonds set the cubic forces' share, which says little of a loosely held atom.", "The carriers' medians are weighted by the heat that each mode carries, and that of the free path needn't be the product of the other two. These medians follow whichever modes still carry the heat, so more scattering can raise them.", "Branches are counted from the lowest at each wavevector.", "The phonons' mesh has 125 wavevectors, and a listed mode's share of the heat is that of all its equivalent wavevectors together. The modes nearest Γ also stand for the longer waves that the mesh misses, so their shares, and those of the lowest frequencies, depend on the mesh. The four-phonon rates are sampled at random, so the lifetime and share of a mode that is scattered mostly that way can be far off.", "Tunnelling between branches is in the conductivity, and is left out of the shares of the heat and of the medians.", "Wavevectors q are in the reciprocal axes of the conventional cell.", "The remaining notes are on the crystal's structure and ground state.", "The gap in r²SCAN is typically 20 to 30% too narrow, by our tests."], "caution": "Some of these results are doubtful; see the notes after them.", "structure": {"cell": {"a": 9.176}, "sites": [["Na", "8e", 0.1768, 0.1768, 0.1768], ["Ga", "6c", 0.25, 0.5, 0], ["Ge", "6d", 0.25, 0, 0.5], ["O", "24i", 0.0787, 0.3604, 0.6467], ["Br", "2a", 0, 0, 0]], "relaxed_in": "r²SCAN", "starting_structure": "a calculated one from the Materials Cloud three-dimensional crystals database, as copied in the data set Massive Atomic Diversity"}, "values": {"conductivity_W_per_m_K": 1.7, "isotopically_pure_conductivity_W_per_m_K": 1.7, "conductivity_in_100_nm_grains_W_per_m_K": 1.4, "frequency_below_which_heat_is_carried_in_100_nm_grains_cm-1": {"50%": 40, "90%": 135}, "percent_of_heat_by_the_lowest_three_branches_in_100_nm_grains": 60, "lattice_thermal_diffusivity_mm2_per_s": 0.76, "isochoric_heat_capacity_MJ_per_m3_K": 2.27, "heat_carriers": {"median_free_path_nm": 31, "median_speed_km_per_s": 2.4, "median_lifetime_ps": 9.1, "percent_of_heat_capacity_that_carries_half_the_heat": 0.37}, "frequency_below_which_heat_is_carried_cm-1": {"50%": 33, "90%": 105}, "percent_of_heat_by_frequency_cm-1": {"0 to 20": 21, "20 to 40": 37, "40 to 60": 21, "60 to 80": 6, "80 to 100": 5, "100 to 120": 2, "120 to 140": 2, "140 to 160": 1, "160 to 180": 1, "over 180": 4}, "percent_of_heat_by_branch": {"1": 26, "2": 34, "3": 10, "4": 8, "5": 0, "6": 1, "7 to 138": 21}, "modes_that_carry_the_most_heat": [{"branch": 1, "at": "q = (1/5, 0, 0)", "equivalent_wavevectors": 6, "frequency_cm-1": 19, "speed_km_per_s": 2.6, "lifetime_ps": 38, "percent_of_heat": 10.4}, {"branch": 2, "at": "q = (1/5, 0, 0)", "equivalent_wavevectors": 6, "frequency_cm-1": 19, "speed_km_per_s": 2.6, "lifetime_ps": 38, "percent_of_heat": 10.4}, {"branch": 2, "at": "q = (1/5, 1/5, 0)", "equivalent_wavevectors": 12, "frequency_cm-1": 28, "speed_km_per_s": 2.4, "lifetime_ps": 24, "percent_of_heat": 9.1}, {"branch": 3, "at": "q = (1/5, 0, 0)", "equivalent_wavevectors": 6, "frequency_cm-1": 34, "speed_km_per_s": 4.6, "lifetime_ps": 9.3, "percent_of_heat": 7.9}, {"branch": 1, "at": "q = (1/5, 1/5, 0)", "equivalent_wavevectors": 12, "frequency_cm-1": 21, "speed_km_per_s": 2.0, "lifetime_ps": 24, "percent_of_heat": 6.5}, {"branch": 4, "at": "q = (1/5, 1/5, 0)", "equivalent_wavevectors": 12, "frequency_cm-1": 51, "speed_km_per_s": 4.6, "lifetime_ps": 4.3, "percent_of_heat": 6.2}, {"branch": 2, "at": "q = (1/5, 1/5, 1/5)", "equivalent_wavevectors": 8, "frequency_cm-1": 28, "speed_km_per_s": 2.2, "lifetime_ps": 19, "percent_of_heat": 3.6}, {"branch": 1, "at": "q = (1/5, 1/5, 1/5)", "equivalent_wavevectors": 8, "frequency_cm-1": 28, "speed_km_per_s": 2.2, "lifetime_ps": 19, "percent_of_heat": 3.6}], "heat_capacity_weighted_anharmonic_linewidth_percent_of_frequency": 5.7, "cubic_forces_at_classical_thermal_displacements_percent_of_harmonic": 24, "four_phonon_percent_of_heat_carrying_phonons_scattering": 22, "tunnelling_percent_of_conductivity": 30}, "ground_state": {"method": "r²SCAN", "program": "dft", "energy_above_hull_meV_per_atom": 0, "magnetic_order": "none"}, "notes_on_the_results": {"notes": ["The conductivity would be 23% higher without four-phonon scattering, and unchanged in the relaxation-time approximation.", "Our own correction for the longest sound waves, which phono3py's mesh samples poorly, gives 15% of the conductivity.", "The grains' walls are taken to scatter every phonon. The conductivity in grains includes 0.53 W/(m K) of tunnelling, which was calculated again with the walls' scattering added to the modes' widths.", "Tunnelling isn't calculated again for the mean values without four-phonon scattering and with one isotope of each element, but is held at 0.53 W/(m K).", "By the fitted force constants, the lowest optical mode at Γ is 54 cm⁻¹, with 77% of its kinetic energy on Br and 17% on Na; and the lowest mode of the waves that double the cell, at M, is 40 cm⁻¹, with 43% of its kinetic energy on Br, 17% on O, 16% on Ge, 13% on Na and 11% on Ga. Under 40 cm⁻¹ the fit can be off by tens of cm⁻¹, and can hide a weak instability. A mode can be low because its atoms are heavy, so these shares needn't show which atom is held most loosely.", "At 600 K its phonons are strongly damped. Heat then also shifts their frequencies, which is left out, and can change the value by a third or more.", "A separate calculation of its harmonic spectrum, by frozen waves, found no imaginary mode at its own wavevectors."]}, "run_times": {"this_property": ["Drawing of randomly displaced supercells: 3 s on 4 vCPUs (AMD EPYC).", "r²SCAN single point, 36 runs: from 11 s (138 atoms, 1 k-point) to 70 s (230 atoms, 4 k-points) on 16 vCPUs (AMD EPYC), summing to 17 min.", "r²SCAN DFPT permittivity and Born charges with their ground state (46 atoms, 3×3×3 k-mesh, further k-points of its own for the field's response): 32 s on 16 vCPUs (AMD EPYC).", "phono3py and FourPhonon, phonon Boltzmann transport with three-phonon scattering and randomly sampled four-phonon processes, after a fit of force constants to given forces (46 atoms, 125 three-phonon q-points): 4.4 min on 16 vCPUs (AMD EPYC).", "Together these used 5.8 vCPU-hours."]}}